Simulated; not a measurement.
{"formula": "Y3Al5O12", "space_group": "Ia-3d", "property": "lattice thermal conductivity", "of": {"temperature_K": 300}, "method": {"name": "the phonons' Boltzmann equation with three-phonon, four-phonon and isotope scattering, and wave-like tunnelling between branches, on forces from r²SCAN", "program": "The DFT code, phono3py 4.13 and FourPhonon 1.3, with our own scripts for the force constants", "known_error": "In our test of r²SCAN near 300 K on 44 crystals that are bonded in three dimensions, it lay typically 13% above single crystals' measured values and 50% above polycrystals', and one in ten was off by a factor of 2."}, "notes": ["The conductivity is a mean over directions, for the perfect lattice as it is at 0 K, whether or not that survives to this temperature.", "The force constants were fitted to the forces in 18 randomly displaced supercells, with Born charges found by perturbation theory with r²SCAN.", "The strongest bonds set the cubic forces' share, which says little of a loosely held atom.", "The carriers' medians are weighted by the heat that each mode carries, and that of the free path needn't be the product of the other two. These medians follow whichever modes still carry the heat, so more scattering can raise them.", "Branches are counted from the lowest at each wavevector.", "The phonons' mesh has 125 wavevectors, and a listed mode's share of the heat is that of all its equivalent wavevectors together. The modes nearest Γ also stand for the longer waves that the mesh misses, so their shares, and those of the lowest frequencies, depend on the mesh.", "Tunnelling between branches is in the conductivity, and is left out of the shares of the heat and of the medians. Tunnelling isn't calculated again for any figure in grains, with one isotope or without four-phonon scattering.", "The grains' walls are taken to scatter every phonon.", "Wavevectors q are in the reciprocal axes of the conventional cell.", "The remaining notes are on the crystal's structure and ground state.", "The gap in r²SCAN is typically 20 to 30% too narrow, by our tests."], "values": {"conductivity_W_per_m_K": 9.6, "isotopically_pure_conductivity_W_per_m_K": 9.7, "conductivity_in_100_nm_grains_W_per_m_K": 4.6, "lattice_thermal_diffusivity_mm2_per_s": 3.6, "isochoric_heat_capacity_MJ_per_m3_K": 2.67, "heat_carriers": {"median_free_path_nm": 180, "median_speed_km_per_s": 4.7, "median_lifetime_ps": 26, "percent_of_heat_capacity_that_carries_half_the_heat": 0.23}, "frequency_below_which_heat_is_carried_cm-1": {"50%": 66, "90%": 168}, "percent_of_heat_by_frequency_cm-1": {"0 to 50": 30, "50 to 100": 51, "100 to 150": 8, "150 to 200": 3, "200 to 250": 2, "250 to 300": 1, "over 300": 4}, "percent_of_heat_by_branch": {"1": 20, "2": 39, "3": 27, "4": 1, "5": 1, "6": 0, "7 to 240": 12}, "modes_that_carry_the_most_heat": [{"branch": 2, "at": "q = (1/5, 1/5, 0)", "equivalent_wavevectors": 12, "frequency_cm-1": 39, "speed_km_per_s": 4.8, "lifetime_ps": 97, "percent_of_heat": 22.0}, {"branch": 3, "at": "q = (1/5, 1/5, 0)", "equivalent_wavevectors": 12, "frequency_cm-1": 67, "speed_km_per_s": 8.2, "lifetime_ps": 31, "percent_of_heat": 20.0}, {"branch": 1, "at": "q = (1/5, 1/5, 0)", "equivalent_wavevectors": 12, "frequency_cm-1": 39, "speed_km_per_s": 4.8, "lifetime_ps": 37, "percent_of_heat": 8.3}, {"branch": 2, "at": "q = (2/5, 1/5, 1/5)", "equivalent_wavevectors": 24, "frequency_cm-1": 66, "speed_km_per_s": 4.5, "lifetime_ps": 20, "percent_of_heat": 5.7}, {"branch": 1, "at": "q = (2/5, 1/5, 1/5)", "equivalent_wavevectors": 24, "frequency_cm-1": 66, "speed_km_per_s": 4.5, "lifetime_ps": 14, "percent_of_heat": 4.0}, {"branch": 1, "at": "q = (2/5, 0, 0)", "equivalent_wavevectors": 6, "frequency_cm-1": 54, "speed_km_per_s": 4.6, "lifetime_ps": 46, "percent_of_heat": 3.9}, {"branch": 2, "at": "q = (2/5, 0, 0)", "equivalent_wavevectors": 6, "frequency_cm-1": 54, "speed_km_per_s": 4.6, "lifetime_ps": 46, "percent_of_heat": 3.9}, {"branch": 3, "at": "q = (2/5, 1/5, 1/5)", "equivalent_wavevectors": 24, "frequency_cm-1": 110, "speed_km_per_s": 6.0, "lifetime_ps": 7.3, "percent_of_heat": 3.7}], "heat_capacity_weighted_anharmonic_linewidth_percent_of_frequency": 1.2, "cubic_forces_at_classical_thermal_displacements_percent_of_harmonic": 13, "four_phonon_percent_of_heat_carrying_phonons_scattering": 2, "tunnelling_percent_of_conductivity": 11}, "measured": ["The measured thermal conductivity of the lattice is 11.49 W/(m K), at 298 K, by laser flash, on a single crystal (Hofmeister, 2006).", "Defects scatter too, so a real sample's value tends to lie below a perfect crystal's.", "Measured: thermal conductivity 11 W/(m K) (295 K).", "Measured: thermal conductivity 0.13 W/(cm K), or 13 W/(m K) (garnet, single crystal).", "Measured: thermal conductivity 0.13 W/(cm K) (garnet, single crystal)."], "structure": {"cell": {"a": 12.01}, "sites": [["Y", "24c", 0.125, 0, 0.25], ["Al", "16a", 0, 0, 0], ["Al", "24d", 0.375, 0, 0.25], ["O", "96h", 0.0307, 0.0504, 0.6489]], "relaxed_in": "r²SCAN", "starting_structure": "a measured one from the Crystallography Open Database"}, "ground_state": {"method": "r²SCAN", "program": "dft", "energy_above_hull_meV_per_atom": 0, "magnetic_order": "none"}, "notes_on_the_results": {"notes": ["The conductivity would be 2% higher without four-phonon scattering, and unchanged in the relaxation-time approximation.", "Our own correction for the longest sound waves, which phono3py's mesh samples poorly, gives 22% of the conductivity.", "A separate calculation of its harmonic spectrum, by frozen waves, found no imaginary mode at its own wavevectors."]}, "run_times": {"this_property": ["Drawing of randomly displaced supercells: 5 s on 4 vCPUs (AMD EPYC).", "r²SCAN single point, 12 runs: from 47 s (320 atoms, 1 k-point) to 28 min (400 atoms, 2 k-points) on 16 vCPUs (Intel Xeon), summing to 79 min.", "r²SCAN single point, 9 runs: from 4 s (240 atoms, 2 k-points) to 10 s (400 atoms, 2 k-points) on one H100 GPU, summing to 59 s.", "r²SCAN single point (320 atoms, 1 k-point): 8.7 min on 4 vCPUs (Intel Xeon 6975P-C).", "r²SCAN DFPT permittivity and Born charges with their ground state (80 atoms, 3×3×3 k-mesh): 3.0 min on 16 vCPUs (Intel Xeon).", "phono3py and FourPhonon, phonon Boltzmann transport with three-phonon scattering and randomly sampled four-phonon processes, after a fit of force constants to given forces (80 atoms, 125 three-phonon q-points): 22 min on 32 vCPUs (Intel Xeon).", "Together these used 34 vCPU-hours and 59 s of an H100."]}}